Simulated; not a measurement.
{"formula": "Zr2CoBi", "space_group": "P2_1/m", "property": "electric field gradients and quadrupole couplings", "method": {"name": "r²SCAN", "program": "dft", "known_error": "In our tests on 74 crystals, none a known magnet or with a U, 83 quadrupole couplings lay typically 10% from the measured ones, but small ones can be far off, and in four salts with nearly degenerate d orbitals Fe's Mössbauer splittings were mostly 1.6 to 3 times too large."}, "notes": ["The gradients are for atoms at rest. Vzz is the tensor's principal value of largest size. A coupling is the size of eQVzz/h, for the isotope's tabulated quadrupole moment Q (Stone, IAEA, INDC(NDS)-0833, 2021, and for Bi arXiv:2503.19488). A site's number counts its element's sites in the structure's order. The gradients are calculated with harder PAW data than usual, which can change the gradients at elements other than Bi by about a tenth.", "Spin–orbit coupling is left out, which can move the gradients at and beside Bi. In our tests it moved some heavy elements' by next to nothing, and Bi's in Bi₂Se₃ by over half.", "The gradients are those of the magnetic state, whose order, uneven filling of the orbitals or slight distortion can give a site a gradient or an asymmetry that the structure's symmetry forbids. Where it makes a site's atoms differ, the largest is given. An NQR line leaves out the hyperfine field of that order, which would split it.", "The remaining notes are on the crystal's structure and ground state.", "r²SCAN puts the magnetic metals Cr, Fe and Co too low in energy beside many of their compounds, so one that has been made can seem unstable, most of all where that element is among its competing phases.", "A non-collinear magnetic order, of which none was calculated, may be lower."], "caution": "Some of these results are doubtful; see the notes after them.", "structure": {"cell": {"a": 5.82, "b": 3.831, "c": 7.867, "beta": 107.05}, "sites": [["Zr", "2e", 0.1572, 0.25, 0.4009], ["Zr", "2e", 0.7694, 0.25, 0.9509], ["Co", "2e", 0.1014, 0.25, 0.7904], ["Bi", "2e", 0.6081, 0.25, 0.2888]], "relaxed_in": "r²SCAN", "starting_structure": "a calculated one from the Alexandria database"}, "values": {"sites": {"Zr1": {"Vzz_1e21_V_per_m2": 5.91, "asymmetry": 0.09, "isotope": "91Zr", "quadrupole_coupling_size_MHz": 25.2, "highest_NQR_line_MHz": 7.53}, "Zr2": {"Vzz_1e21_V_per_m2": -3.34, "asymmetry": 0.77, "isotope": "91Zr", "quadrupole_coupling_size_MHz": 14.2, "highest_NQR_line_MHz": 3.91}, "Co": {"Vzz_1e21_V_per_m2": -4.92, "asymmetry": 0.11, "isotope": "59Co", "quadrupole_coupling_size_MHz": 49.9, "highest_NQR_line_MHz": 10.7}, "Bi": {"Vzz_1e21_V_per_m2": 7.69, "asymmetry": 0.8, "Vzz_axis": "along b", "isotope": "209Bi", "quadrupole_coupling_size_MHz": 78.5, "highest_NQR_line_MHz": 12.4}}}, "ground_state": {"method": "r²SCAN", "program": "dft", "energy_above_hull_meV_per_atom": 74, "magnetic_order": "antiferromagnetic"}, "notes_on_the_results": {"notes": ["By Löwdin's projections, Bi's p orbital along the axis of Vzz holds 1.27 electrons, and the two across it 1.29 each on average. These counts move charge from anions to cations, so they compare only between sites with like neighbours, and to about 0.03 electron. In our tests an imbalance of under 0.2 electron followed the gradient poorly.", "At Zr1, Zr2 and Co, a coarser mesh of k-points may change the gradient by up to a quarter, or by 0.04 × 10²¹ V/m² where it is small.", "The remaining notes are on the crystal's structure and ground state.", "Only some starts reach its moments, and DFT often gives such a metal moments that the real one lacks, so this one's may not be real."]}, "run_times": {"this_property": ["r²SCAN single point with electric field gradients (16 atoms, 616 k-points, spin-polarised, 800 eV cutoff): 17 min on 32 vCPUs (AMD EPYC).", "r²SCAN single point with electric field gradients (16 atoms, 294 k-points, spin-polarised, 800 eV cutoff): 5.7 min on 16 vCPUs (AMD EPYC).", "r²SCAN single point (16 atoms, 294 k-points, spin-polarised): 2.1 min on 16 vCPUs (AMD EPYC).", "Together these used 11 vCPU-hours."]}}